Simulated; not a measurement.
{"series": "SiH2I2* → SiH2I* + I* on tetragonal WSi₂(112)", "what_changes": "the layer that covers the face", "about": "These values are gathered from the members' own records, and the series may have further members that aren't given here. A pair of members is compared in the methods that have both. The methods disagree on it if two put it in opposite orders, each by more than any stated margin, and it's otherwise too close to tell if one is within that margin. Signs are counted likewise. A percentage is null where the mean size is within the margin. Agreement between methods doesn't show that they're right.", "quantities": [{"quantity": "the top above the free molecule, in eV", "methods_and_checks": ["Plane-wave PAW DFT. rev-vdW-DF2 made the structures and vibrations, from starts that learned potentials proposed, and r²SCAN+rVV10, optB88-vdW and RPBE are single points on those structures. optB88-vdW is close kin to rev-vdW-DF2, so their agreement shows little. RPBE has no dispersion, so it binds large fragments too weakly, to the slab and to each other. A star marks what is adsorbed. Energies are electronic, with no zero-point energy unless they say so. PET-MAD ran with D3 dispersion. A covered cell keeps its whole layer, and no barrier to getting through that is counted. Against 15 barriers of small molecules on Ru, Rh, Ir and NiAl, derived from measurements (three are those of functionals that match molecular beams, one of them RPBE), the mean absolute error was 0.41 eV (46% of the mean size) in rev-vdW-DF2, 0.50 (55%) in r²SCAN+rVV10, 0.35 (39%) in optB88-vdW and 0.16 (18%) in RPBE. On average rev-vdW-DF2 put the 7 from the gas 0.56 eV (77%) too low, the 5 splittings on the surface 0.29 eV (31%) too low and the 3 recombinations 0.28 eV (22%) too high. In rev-vdW-DF2, 29 differences between them of over 0.2 eV (0.87 on average) were 58% off, and 86% had the right sign. So rev-vdW-DF2 missed our pass mark (0.2 eV and 25%, with differences under 50% off and 85% right in sign). RPBE met it. Trends between faces are barely tested. No measured case had a halogen, a precursor or a large ligand, or was on Mo or a silicide. That check is of clean faces. Among spectators only two values were checked, water's binding among O on Ru and CO's barrier to burning among O on Rh (with 0.44 of a layer, against the measured 0.5), and the mean absolute error was 0.18 eV (20% of the mean size) in rev-vdW-DF2, 0.33 (37%) in r²SCAN+rVV10, 0.18 (21%) in optB88-vdW and 0.27 (30%) in RPBE. These are too few for a pass."], "members": [{"member": "none", "rev-vdW-DF2": -0.47, "r²SCAN+rVV10": -0.43, "optB88-vdW": -0.49, "RPBE": 0.51}, {"member": "N(CH3)2*, 5 in the cell, or 4.0 a nm²", "note": "Its own record lists doubts. ", "rev-vdW-DF2": 0.44, "r²SCAN+rVV10": 0.37, "optB88-vdW": 0.32, "RPBE": 2.43}, {"member": "CH3*, 6 in the cell, or 4.8 a nm²", "note": "Its own record lists doubts. ", "rev-vdW-DF2": 0.92, "r²SCAN+rVV10": 1.07, "optB88-vdW": 0.76, "RPBE": 2.42}, {"member": "I*, 7 in the cell, or 5.6 a nm²", "note": "Its own record lists doubts. ", "rev-vdW-DF2": 1.2, "r²SCAN+rVV10": 1.18, "optB88-vdW": 1.32, "RPBE": 3.27}, {"member": "Br*, 8 in the cell, or 6.4 a nm²", "note": "Its own record lists doubts. ", "rev-vdW-DF2": 1.4, "r²SCAN+rVV10": 1.53, "optB88-vdW": 1.3, "RPBE": 3.2}, {"member": "Cl*, 10 in the cell, or 8.0 a nm²", "note": "On the lowest proposed path DFT found no saddle, and its products relaxed straight back to the reactants. The path may rise further, so the barrier is a lower bound for it. Its own record lists doubts. ", "r²SCAN+rVV10": 2.36, "optB88-vdW": 2.05, "RPBE": 4.04}, {"member": "CO*, 12 in the cell, or 9.6 a nm²", "note": "On the lowest proposed path DFT couldn't converge this step's saddle, so the barrier is only an estimate, which may be too high or too low. Its own record lists doubts. ", "r²SCAN+rVV10": 1.24, "optB88-vdW": 1.07, "RPBE": 1.97}, {"member": "O*, 16 in the cell, or 12.9 a nm²", "note": "On the lowest proposed path DFT couldn't converge this step's saddle, so the barrier is only an estimate, which may be too high or too low. Its own record lists doubts.", "rev-vdW-DF2": 0.85, "r²SCAN+rVV10": 0.87, "optB88-vdW": 0.59, "RPBE": 2.14}, {"member": "Si*, 18 in the cell, or 14.5 a nm²", "note": "Its own record lists doubts.", "rev-vdW-DF2": -0.49, "r²SCAN+rVV10": -0.45, "optB88-vdW": -0.56, "RPBE": 0.38}]}]}